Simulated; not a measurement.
{"formula": "C9H13AgBr2N4S", "space_group": "P-1", "property": "spin–orbit splittings at the band edges", "method": {"name": "r²SCAN with spin–orbit coupling", "program": "dft", "known_error": "In our tests on 11 semiconductors with no atom heavier than tellurium, r²SCAN's split-off energies were typically 5% under the measured ones (in Carrier and Wei, arXiv:cond-mat/0403409), while its gaps are usually too narrow, and its spin splittings have had only one test against measurement (Sakano et al., arXiv:1205.3005)."}, "notes": ["The bands, and so the gap, were made self-consistent with spin–orbit coupling, with no atom moved.", "The crystal has an inversion, which with time reversal keeps every level twofold, so no band's spins are split.", "Coordinates of k are in the reciprocal axes of the conventional cell.", "The remaining notes are on the crystal's structure and ground state.", "r²SCAN+rVV10 puts Cu's and Ag's filled d levels too high, so such a compound's gap is typically 0.6 to 1.1 eV too narrow, and can close."], "structure": {"cell": {"a": 9.312, "b": 9.339, "c": 10.172, "alpha": 66.6, "beta": 68.75, "gamma": 64.39}, "sites": [["Ag", "2i", 0.0086, 0.4216, 0.1615], ["C", "2i", 0.089, 0.8525, 0.2869], ["C", "2i", 0.1622, 0.9224, 0.6427], ["C", "2i", 0.196, 0.0895, 0.7241], ["C", "2i", 0.3453, 0.9765, 0.6886], ["C", "2i", 0.3811, 0.207, 0.9037], ["C", "2i", 0.3868, 0.4781, 0.7231], ["C", "2i", 0.4319, 0.4839, 0.206], ["C", "2i", 0.4532, 0.6292, 0.1171], ["C", "2i", 0.4503, 0.7374, 0.584], ["N", "2i", 0.0848, 0.0525, 0.6952], ["N", "2i", 0.3213, 0.8739, 0.6377], ["N", "2i", 0.4368, 0.3482, 0.838], ["N", "2i", 0.4692, 0.5812, 0.696], ["H", "2i", 0.1104, 0.7526, 0.3879], ["H", "2i", 0.1061, 0.8636, 0.6128], ["H", "2i", 0.1262, 0.8008, 0.1962], ["H", "2i", 0.1554, 0.9348, 0.2635], ["H", "2i", 0.1578, 0.1926, 0.7663], ["H", "2i", 0.2495, 0.2496, 0.9143], ["H", "2i", 0.3559, 0.4214, 0.2095], ["H", "2i", 0.4001, 0.7175, 0.0259], ["H", "2i", 0.4048, 0.1458, 0.0133], ["H", "2i", 0.4199, 0.7304, 0.4934], ["H", "2i", 0.4662, 0.9571, 0.6946], ["H", "2i", 0.4354, 0.2372, 0.4537], ["H", "2i", 0.4451, 0.1216, 0.8359], ["S", "2i", 0.2511, 0.5072, 0.6327], ["Br", "2i", 0.1038, 0.6842, 0.9916], ["Br", "2i", 0.2286, 0.1677, 0.3058]], "relaxed_in": "r²SCAN+rVV10", "starting_structure": "a measured one from the Crystallography Open Database"}, "values": {"r²SCAN_gap_without_the_coupling_eV": 3.26, "r²SCAN_gap_with_the_coupling_eV": 3.25, "valence_top_at": "zone-boundary point k = (0.5, 0.5, 0.5)", "conduction_bottom_at": "near k = (0.42, 0.5, 0)", "valence_spin_splitting_meV": 0, "valence_spin_splitting_coefficient_α_eV_Å": 0, "conduction_spin_splitting_meV": 0, "conduction_spin_splitting_coefficient_α_eV_Å": 0}, "ground_state": {"method": "r²SCAN+rVV10", "program": "dft", "energy_above_hull_meV_per_atom": 214, "magnetic_order": "none"}, "notes_on_the_results": {"notes": ["Without the coupling, neither edge is a threefold level that lies clear of the other bands, so no split-off energy is given."]}, "run_times": {"this_property": ["r²SCAN single point, 2 runs (60 atoms): 12 s (18 k-points) and 44 s (60 k-points) on 16 vCPUs (Intel Xeon).", "r²SCAN single point with band energies, 3 runs (60 atoms, 18 k-points): from 26 s (bands at 15 k-points) to 46 s (bands at 69 k-points) on 16 vCPUs (Intel Xeon), summing to 1.7 min.", "r²SCAN+SOC single point with band energies (60 atoms, 18 k-points, with a search for the band edges over many further k-points): 45 s on 16 vCPUs (Intel Xeon).", "Together these used 54 vCPU-minutes."]}}